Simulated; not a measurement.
{"formula": "EuB2Se4", "space_group": "I422", "property": "Mössbauer parameters", "of": {"nucleus": "151Eu"}, "method": {"name": "r²SCAN", "program": "dft", "known_error": "In our tests its isomer shifts missed 26 measured ones by 1.3 mm/s on average, of a range of 14."}, "notes": ["The parameters are for atoms at rest. Velocities are for the γ ray of 21.54 keV. The coupling is eQVzz, for the ground level's tabulated quadrupole moment Q of +903 mb (Stone, IAEA, INDC(NDS)-0833, 2021).", "The isomer shift is against EuF₃, from the density at the nucleus by a straight line that is fitted to the measured shifts of 26 sites. It spreads the shifts of Eu(II) about half as widely again as they are measured. For Eu(III) it has held only in oxides and a fluoride. Beside Cl and Br, r²SCAN left that ion partly divalent, and its shift 4 mm/s too low. We haven't compared this nucleus's calculated couplings with measured ones.", "Spin–orbit coupling is left out, which can move the gradients at and beside Eu. In our tests it moved some heavy elements' by next to nothing, and Bi's in Bi₂Se₃ by over half.", "The gradients are those of the magnetic state, whose order, uneven filling of the orbitals or slight distortion can give a site a gradient or an asymmetry that the structure's symmetry forbids.", "The remaining notes are on the crystal's structure and ground state.", "r²SCAN can make the volume of a compound of divalent Eu 5% too small.", "r²SCAN puts europium's filled 4f states too high, so the real gap may be much wider than r²SCAN's.", "r²SCAN can choose the wrong magnetic order, or give one to a crystal that really has none."], "caution": "The crystal's structure or ground state is in some doubt; see the notes after the results.", "structure": {"cell": {"a": 7.48, "c": 5.531}, "sites": [["Eu", "2a", 0, 0, 0], ["B", "4c", 0, 0.5, 0], ["Se", "8j", 0.1462, 0.6462, 0.25]], "relaxed_in": "r²SCAN", "starting_structure": "a calculated one, made by putting other elements into a structure from the Materials Project or the Crystallography Open Database and relaxing it with the learned potential PET-OMat"}, "values": {"sites": {"Eu": {"isomer_shift_mm_per_s": -13.4, "quadrupole_coupling_mm_per_s": 7.51, "Vzz_1e21_V_per_m2": 5.98, "asymmetry": 0, "Vzz_axis": "along c"}}}, "ground_state": {"method": "r²SCAN", "program": "dft", "energy_above_hull_meV_per_atom": 36, "magnetic_order": "ferromagnetic", "kind_of_order_is_decided_in_this_method": false}, "notes_on_the_results": {"notes": ["No hyperfine field is given, since in our tests at Eu and Gd its contact part was 3 to 8 times the whole measured field.", "The remaining notes are on the crystal's structure and ground state.", "The magnetic order is undecided, since the lowest states are too close to rank with confidence.", "The gap depends on the order: in r²SCAN and on the same k-points, another state, with opposed spins and no net moment, has a gap of 0.21 eV."]}, "run_times": {"this_property": ["r²SCAN single point with electric field gradients, 2 runs (7 atoms, spin-polarised): 66 s (1,215 k-points) and 94 s (2,592 k-points) on 16 vCPUs (Intel Xeon)."]}}